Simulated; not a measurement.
{"formula": "SnF2", "space_group": "P2_12_12_1", "property": "dielectric response", "method": {"name": "r²SCAN perturbation theory, at 0 K", "program": "dft", "known_error": "In our tests against measurements, in r²SCAN, electronic permittivities of main-group and closed-shell compounds were typically 4% too high (65 crystals), and static ones under 20 were 4% off (85, mostly measured at room temperature)."}, "notes": ["The indices and the reflectance, at normal incidence, hold well below the gap and above the vibrations, and the polarisability is by Clausius and Mossotti's relation. A single permittivity is a mean over directions, and the single index and the reflectance follow from the mean electronic permittivity. The principal indices are listed lowest first, and the birefringence is their spread.", "Tensors have x along a and y in the plane of a and b, and a Born tensor is that of the atom at its site's listed position, with a row for each direction of the field. An element's sites are numbered in the structure's order.", "The listed frequencies are harmonic, at Γ and transverse, with each degenerate set given once. Stability away from Γ wasn't calculated.", "The static permittivity is for a cell that keeps its shape, so it leaves out any part from a piezoelectric strain.", "The values leave out spin–orbit coupling.", "The remaining notes are on the crystal's structure and ground state.", "A real form can lie above another if it is made at high pressure or temperature. DFT can also misrank two forms, as r²SCAN puts rutile above anatase, and hcp Co above bcc.", "The gap of a halide in r²SCAN is typically 25 to 35% too narrow, by our tests."], "values": {"static_permittivity": 13.5, "electronic_permittivity": 3.24, "ionic_permittivity": 10.3, "refractive_index": 1.8, "principal_refractive_indices": [1.786, 1.808, 1.808], "birefringence": 0.022, "reflectance_below_the_gap": 0.082, "electronic_polarisability_Å3_per_formula_unit": 5.59, "static_permittivity_tensor": [[11.8, 0, 0], [0, 13.9, 0], [0, 0, 14.8]], "electronic_permittivity_tensor": [[3.19, 0, 0], [0, 3.27, 0], [0, 0, 3.27]], "born_charges_e": [{"site": "Sn", "mean": 2.98, "tensor": [[3.02, 0.36, -0.16], [0.29, 3.11, -0.13], [-0.23, -0.26, 2.81]]}, {"site": "F1", "mean": -1.49, "tensor": [[-1.5, -0.83, 0.66], [-0.61, -1.6, 0.49], [0.77, 0.76, -1.36]]}, {"site": "F2", "mean": -1.5, "tensor": [[-1.53, 0.67, -0.5], [0.93, -1.51, 0.72], [-0.77, 0.79, -1.45]]}], "infrared_active_frequencies_cm-1": [43, 43, 46, 93, 95, 98, 120, 129, 142, 165, 169, 179, 184, 192, 193, 212, 213, 215, 350, 369, 369, 446, 446, 454], "permittivity_that_each_adds": [2.11, 0.54, 0.23, 0.01, 0.29, 0.29, 0.94, 0.95, 0.04, 0.68, 0.39, 0.0, 0.16, 1.07, 0.01, 0.4, 0.01, 0.67, 0.61, 0.33, 0.33, 0.0, 0.11, 0.13], "other_optical_frequencies_cm-1": [37, 73, 86, 95, 124, 159, 217, 341, 371], "highest_polar_longitudinal_frequency_cm-1": 511}, "structure": {"cell": {"a": 4.943, "b": 5.164, "c": 8.584}, "sites": [["Sn", "4a", 0.2446, -0.0005, 0.3773], ["F", "4a", 0.0437, 0.6252, 0.4698], ["F", "4a", 0.1039, 0.2637, 0.7159]], "relaxed_in": "r²SCAN", "starting_structure": "a calculated one from the Materials Project"}, "ground_state": {"method": "r²SCAN", "program": "dft", "energy_above_hull_meV_per_atom": 8, "magnetic_order": "none"}, "notes_on_the_results": {"notes": ["Of the 10.3 that the ions add to the mean permittivity, 2.11 comes from the vibration at 43 cm⁻¹ (kinetic energy 62% Sn and 38% F), 1.07 from that at 192 cm⁻¹ (90% F and 10% Sn) and 0.95 from that at 129 cm⁻¹ (66% Sn and 34% F). The polar vibrations' mean frequency, weighted by what each adds and taken over inverse squares, is 75 cm⁻¹.", "The lowest optical vibration's kinetic energy is 58% Sn and 42% F, and the highest one's 89% F and 11% Sn.", "The remaining notes are on the crystal's structure and ground state.", "The crystal lies 8 meV per atom above another structure of this formula, one from our own calculations in space group Pbcn."]}, "run_times": {"this_property": ["r²SCAN DFPT Γ-point phonons, permittivity and Born charges with their ground state (12 atoms, 48 k-points, further k-points of its own for the field's response): 34 s on 16 vCPUs (AMD EPYC)."]}}